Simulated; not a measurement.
{"formula": "Sc5Ir4Si10", "space_group": "P4/mbm", "property": "surface energy and work function", "of": {"face": "(1 0 0)", "terminations": ["Si, with Ir at 0.58 Å and ScSi2 at 0.82 Å beneath it as cut", "Sc, with Si at 0.43 Å beneath it as cut"]}, "method": {"name": "r²SCAN on a slab", "program": "dft", "known_error": "In our r²SCAN tests, work functions were 0.2 eV too low on average and up to 0.7 (37 faces of 16 crystals), and five elements' mean surface energies within 21% of measurement; compounds' are untested."}, "notes": ["The surface stress is rough: in our test on one face of a metal, it went from 0.8 to 1.9 N/m with the mesh and the thickness.", "The cut breaks 23.8 Sc–Si (2.77 to 3.24 Å), 9.9 Sc–Ir (2.96 to 3.14 Å), 6.0 Ir–Si (2.35 to 2.45 Å), 4.0 Sc–Sc (3.65 Å) and 4.0 Si–Si (2.65 Å) bonds per nm², for the two new faces together.", "The slab's two sides differ, so its energy and stress are their means, and any pair of numbers is in the order of the terminations.", "The slab is bare and stoichiometric. A learned potential (PET-OMat) chose its cut and starting positions, from which r²SCAN relaxed it, with its middle held. A reconstruction may have been missed, and no other thickness was tried.", "The values leave out spin–orbit coupling."], "structure": {"cell": {"a": 12.344, "c": 4.082}, "sites": [["Sc", "2a", 0, 0, 0], ["Sc", "4h", 0.1165, 0.6165, 0.5], ["Sc", "4h", 0.3266, 0.8266, 0.5], ["Ir", "8i", 0.0194, 0.2462, 0], ["Si", "4g", 0.4339, 0.9339, 0], ["Si", "8i", 0.1656, 0.7996, 0], ["Si", "8j", 0.0062, 0.1517, 0.5]], "relaxed_in": "r²SCAN", "starting_structure": "a calculated one from the Materials Project", "slab": {"atoms": 38, "thickness_A": 12.3, "surface_cell": {"a": 4.08, "b": 12.34, "gamma": 90.0}}}, "values": {"mean_surface_energy_J_per_m2": 1.74, "work_function_eV": [4.68, 3.78], "mean_tensile_surface_stress_averaged_over_directions_N_per_m": 1.5, "outer_atoms_move_out_from_slab_middle_A": [{"Si": -0.3}, {"Sc": -0.43}]}, "ground_state": {"method": "r²SCAN", "program": "dft", "energy_above_hull_meV_per_atom": 0, "magnetic_order": "none"}, "notes_on_the_results": {"notes": ["Another cut of this face gives 1.78 J/m²."]}, "run_times": {"this_property": ["The learned potential PET-OMat, first guess at the structure, which DFT may not use (38 atoms): 13 s on 4 vCPUs (AMD EPYC).", "The learned potential PET-OMat, screening and relaxations of candidate slabs, 4 runs: from 90 s (at most 112 atoms, 1 face) to 4.5 min (at most 200 atoms, 5 faces) on 16 vCPUs (AMD EPYC), summing to 12 min.", "r²SCAN relaxation in a fixed cell, 6 runs (cell with vacuum): from 72 s (38 atoms, 27 k-points, 7 steps) to 5.6 min (76 atoms, 27 k-points, 8 steps) on 16 vCPUs (AMD EPYC), summing to 20 min.", "r²SCAN single point, 10 runs: from 38 s (38 atoms, 70 k-points, cell with vacuum) to 3.6 min (76 atoms, 28 k-points, cell with vacuum) on 16 vCPUs (AMD EPYC), summing to 18 min.", "Together these used 14 vCPU-hours.", "These runs were for 6 cuts of its faces together."]}}